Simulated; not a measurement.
{"material": "amorphous Al₅₂Lu₂₁Hf₁₈Si₉ oxide", "nominal_atomic_percent": {"Al": 19.73, "Hf": 6.83, "Lu": 7.97, "O": 62.05, "Si": 3.42}, "how_its_cells_were_made": "The learned potential PET-MAD-S 1.6 cooled 6 melts of about 101 atoms (starting temperature 3300 to 4300 K) at 73 to 95 K/ps, with its pressure corrected to DFT's, to 45% of their starting temperature, and then to 300 K in a few ps. VASP, in r²SCAN+rVV10 without spin, then relaxed each glass's atoms and volume at 0 K. Springs kept the hot anions from pairing. So fast a quench leaves more disorder than a real glass has, and the composition may really crystallise or unmix.", "cell": "Number 2 of 6. One cell's values scatter about the glass's.", "atoms_in_the_cell": {"Al": 20, "Hf": 7, "Lu": 8, "O": 64, "Si": 4}, "structure": {"method": "A learned potential's quench, last relaxed in r²SCAN+rVV10 by our DFT code.", "cubic_cell_side_angstrom": 10.819, "positions_angstrom": {"Al": [[8.23, 8.32, 0.76], [1.44, 1.58, 0.48], [8.83, 7.0, 5.39], [2.21, 10.65, 4.08], [9.81, 4.4, 3.89], [4.64, 9.9, 2.6], [6.39, 1.49, 4.94], [7.08, 10.77, 0.95], [7.35, 2.8, 2.34], [0.65, 7.79, 3.55], [7.72, 4.13, 6.25], [5.25, 7.98, 0.37], [5.18, 3.69, 8.02], [1.81, 6.73, 10.46], [1.92, 4.06, 7.27], [10.13, 6.18, 1.27], [2.05, 9.34, 6.91], [10.71, 4.28, 9.79], [5.71, 5.28, 2.19], [5.63, 1.58, 9.74]], "Hf": [[4.09, 0.74, 7.09], [0.46, 9.58, 1.14], [5.71, 7.42, 5.05], [4.2, 1.98, 1.89], [2.23, 4.65, 2.33], [3.21, 9.9, 10.21], [10.09, 10.01, 8.9]], "Lu": [[7.16, 5.13, 10.32], [9.28, 1.91, 10.71], [4.67, 4.02, 4.79], [9.94, 1.36, 3.39], [4.21, 6.51, 8.1], [0.54, 6.75, 7.35], [6.22, 9.18, 8.53], [7.81, 1.15, 7.76]], "O": [[4.24, 4.26, 2.5], [7.79, 8.22, 4.51], [6.01, 2.51, 3.47], [7.89, 9.45, 2.16], [1.74, 8.42, 0.12], [5.96, 0.13, 7.16], [5.74, 6.45, 0.92], [6.74, 9.0, 0.08], [2.15, 7.79, 6.08], [4.25, 2.13, 8.46], [3.58, 4.43, 7.43], [2.99, 10.06, 8.17], [10.64, 7.74, 1.98], [5.98, 4.18, 6.43], [9.74, 1.12, 8.74], [1.18, 1.22, 4.2], [6.0, 5.73, 3.85], [4.11, 9.02, 1.18], [2.53, 3.59, 4.26], [10.78, 5.07, 2.53], [8.5, 6.61, 0.84], [9.55, 10.23, 4.0], [8.21, 4.83, 7.85], [5.17, 2.48, 0.34], [7.03, 10.81, 4.35], [4.02, 6.14, 5.39], [2.67, 10.46, 5.74], [7.35, 0.79, 10.18], [0.47, 9.07, 7.63], [3.01, 0.73, 0.58], [5.17, 8.08, 6.91], [5.03, 8.74, 3.81], [7.2, 6.62, 6.3], [1.54, 5.35, 6.01], [3.58, 0.35, 3.18], [5.41, 5.09, 9.1], [0.18, 5.9, 10.57], [8.13, 1.31, 1.72], [6.9, 4.21, 1.46], [5.61, 0.31, 1.8], [0.07, 0.83, 1.52], [10.47, 7.31, 4.87], [8.79, 5.15, 5.1], [4.98, 10.72, 9.65], [9.58, 9.25, 10.8], [7.75, 2.32, 5.88], [1.83, 2.46, 6.53], [6.62, 2.68, 8.68], [4.74, 1.85, 5.55], [1.36, 9.39, 3.16], [4.47, 8.09, 9.62], [2.17, 6.77, 8.76], [2.2, 2.79, 1.66], [2.6, 5.77, 0.83], [9.31, 7.15, 7.22], [0.54, 2.77, 10.41], [10.77, 3.22, 4.74], [0.99, 10.69, 10.23], [8.83, 3.2, 3.14], [2.02, 6.57, 3.67], [0.53, 4.59, 8.21], [9.06, 3.96, 10.36], [8.3, 9.8, 8.12], [7.31, 7.09, 9.03]], "Si": [[8.06, 9.68, 3.81], [7.95, 6.43, 7.73], [2.47, 6.44, 5.23], [1.44, 2.63, 4.97]]}}, "density": {"method": "The volume that VASP's r²SCAN+rVV10 gave after the learned potential's quench.", "known_error": "It was 4% from the measured density (root mean square) in 45 oxide glasses and dense films.", "g_per_cm3": 5.67}, "thermal_conductivity": {"method": "Calculated by the harmonic theory of Allen and Feldman, in r²SCAN+rVV10 without spin, by our plane-wave PAW DFT code. That relaxed the cell's atoms again at its volume, to 0.003 eV/Å, and found its force constants by perturbation theory, at 500 eV and Γ. They were interpolated to 4×4×4 wavevectors, with the long-ranged forces of the Born charges. A mode's diffusivity sums its couplings to the others by the heat flux, and we gave that sum's delta function a Gaussian's standard deviation of 1.3 meV, which is four spacings of the lower half of the modes. The modes have Bose–Einstein statistics, and the structure is frozen at every temperature. Anharmonicity, the long free paths of sound waves, any electrons' heat and a film's interfaces are left out.", "known_error": "It usually reads low, and it failed its check on films. For about 55 bulk oxide glasses at room temperature, it gave a median 0.8 of the measured value, and 0.65 to 1.1 for eight in ten. About a quarter of those were measured as diffusivities, which we multiplied by our own heat capacities. For 19 oxide and nitride films the median was 0.8 too, but that range was 0.5 to 1.6, and it predicted the changes between one laboratory's films no better than assuming none. In–Zn and In–Ga–Zn oxides read 0.45 to 0.75, and no oxide of Hf or Zr could be checked. Other temperatures are nearly unchecked, and the cold values can be much lower still, as Si₃N₄'s was at 100 K.", "at_300_k_w_per_m_k": 0.822, "along_x_y_and_z_at_300_k_w_per_m_k": [0.762, 0.918, 0.785], "by_temperature_w_per_m_k": {"100 K": 0.359, "150 K": 0.527, "200 K": 0.656, "250 K": 0.752, "300 K": 0.822, "400 K": 0.912, "500 K": 0.965, "600 K": 0.997}}, "dielectric_response": {"method": "Perturbation theory in r²SCAN+rVV10 by our DFT code, on a shifted 2×2×2 mesh, with the ions' part from the harmonic modes at Γ. One soft mode can dominate that part in a cell.", "known_error": "These weren't themselves checked against measurements. In 356 oxide cells both constants were a median 2% above those of a method in VASP, whose static constant erred by about 25% against measured oxides. That one was 1.6 to 1.8 times too high for five of nine films with much La or Zr, and only 0.4 to 0.6 of the four highest measured constants, those of Nb₂O₅, SrTa₂O₆, LaLuO₃ and a bismuth borate.", "electronic_dielectric_constant": 3.2, "static_dielectric_constant": 10.7, "mean_born_charges_e": {"Al": 2.8, "Hf": 4.48, "Lu": 3.5, "O": -2.0, "Si": 3.19}}, "run_times": ["r²SCAN+rVV10 relaxation, perturbation theory with a field and Allen–Feldman sums in our DFT code (103 atoms): 543 s on 16 vCPUs (AMD EPYC)."]}